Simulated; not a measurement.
{"formula": "Sn3As2Te6", "space_group": "R-3m", "property": "relaxed structure and formation energy", "method": {"name": "r²SCAN+rVV10", "program": "dft", "known_error": "On layered crystals in our tests, it missed measured formation enthalpies by 0.08 eV per atom and volumes by 1.9% on average. Its competing phases and elements may have used any of our builds. Put on one zero, their energies agreed within 0.13 meV per atom in nine of ten, but about one magnetic run in fifty ended in another state."}, "notes": ["A learned potential took the relaxation's first steps, and DFT finished it. No distortion of lower symmetry was looked for, except any that an order of spins or orbitals brings, so the crystal may be unstable against one.", "The values with spin–orbit coupling rest on a further run, with no atom moved. All the others leave it out. The states at the Fermi level that it has with the coupling are averaged over about 0.1 eV.", "The hull is built from a list of measured and predicted phases of these elements, in the same method. Most of those were relaxed by a learned potential and then loosely by DFT, which in a few left the potential's cell as it was.", "A label such as Sn1 counts that element's sites, in the structure's order.", "The formation energy is relative to grey Sn, grey As and trigonal Te.", "Our list of phases has no other structure of this formula, so none was compared."], "caution": "Some of these results are doubtful; see the notes after them.", "values": {"formation_energy_eV_per_atom": -0.128, "energy_above_hull_meV_per_atom": 34, "cohesive_energy_eV_per_atom": 3.0, "band_gap_eV": 0.06, "gap_is_direct": false, "least_direct_gap_eV": 0.11, "density_g_per_cm3": 6.44, "volume_Å3_per_atom": 29.82, "magnetic_order": "none", "formation_energy_with_spin_orbit_eV_per_atom": -0.12, "band_gap_with_spin_orbit_eV": 0.0, "states_at_fermi_level_with_spin_orbit_per_eV_per_atom": 0.03, "dimensions_of_bonding": 2, "is_polar": false, "nearest_neighbours_Å": {"As–Te": 2.86, "Sn–Te": 3.09}, "neighbours": {"Sn1": "6 Te at 3.12 Å [SnTe₆ octahedron, angles 86 to 94°]", "Sn2": "6 Te (3 at 3.09 and 3 at 3.15 Å) [SnTe₆ octahedron, angles 86 to 93°]", "As": "6 Te (3 at 2.86 and 3 at 3.06 Å)", "Te1": "3 As at 3.06 Å and 3 Sn at 3.09 Å", "Te2": "3 As at 2.86 Å", "Te3": "6 Sn (3 at 3.12 and 3 at 3.15 Å)"}, "lowest_mixture_of_other_formulas": [{"formula": "Sn3Te4", "space_group": "R-3m", "share_of_atoms": 0.636, "formation_energy_eV_per_atom": -0.252, "structure_is_from": "Alexandria"}, {"formula": "As2Te3", "space_group": "C2/m", "share_of_atoms": 0.303, "formation_energy_eV_per_atom": -0.007, "structure_is_from": "the Materials Project"}, {"formula": "As", "share_of_atoms": 0.061}], "energy_above_that_mixture_meV_per_atom": 34}, "structure": {"cell": {"a": 4.28, "c": 62.025}, "sites": [["Sn", "3a", 0, 0, 0], ["Sn", "6c", 0, 0, 0.2711], ["As", "6c", 0, 0, 0.4547], ["Te", "6c", 0, 0, 0.0923], ["Te", "6c", 0, 0, 0.1886], ["Te", "6c", 0, 0, 0.3642]], "relaxed_in": "r²SCAN+rVV10", "before_relaxation": {"source": "a guess, made by putting other elements into another crystal's structure, and relaxing or resizing it with learned potentials", "space_group": "R-3m", "cell": {"a": 4.3, "c": 63.708}, "sites": [["Sn", "3a", 0, 0, 0], ["Sn", "6c", 0, 0, 0.2727], ["As", "6c", 0, 0, 0.4518], ["Te", "6c", 0, 0, 0.0903], ["Te", "6c", 0, 0, 0.1918], ["Te", "6c", 0, 0, 0.3636]]}}, "notes_on_the_results": {"notes": ["With a gap as narrow as this crystal's, r²SCAN+rVV10 can put the wrong valley lowest, as it does in Ge.", "Through their 3 As, Te1 and Te2 each share edges with 3 Te, and corners with 9 Te (Te–As–Te 89 to 174°). That count leaves out Sn.", "The strongest bonds, judged by their lengths, form layers, and the shortest contact between those is Te–Te at 3.68 Å.", "No moments survive from a start with parallel spins.", "The band gap is indirect, from the zone-boundary point k = (0, 0, 1.5) to a point near k = (0.07, 0.07, 0). At their nearest, the two edges' k-points lie 0.25 Å⁻¹ apart. The least direct gap lies at a point near k = (0, 0.08, 0.33). Here k is in the reciprocal axes of the conventional cell.", "With spin–orbit coupling it has no gap, as the valence and conduction bands touch.", "In r²SCAN+rVV10, a gap as narrow as this crystal's is often half the real one, or less."]}, "run_times": {"relaxation_and_ground_state": ["The learned potential PET-MAD, first guess at the structure, which DFT may not use (11 atoms): 19 s on 4 vCPUs (AMD EPYC).", "r²SCAN+rVV10 single point, 4 runs (11 atoms, 49 k-points): from 9 s (light settings) to 18 s (spin-polarised) on 4 vCPUs (AMD EPYC), summing to 47 s.", "r²SCAN+rVV10 relaxation, 2 runs (11 atoms): 10 s (169 k-points, 5 steps) and 11 s (64 k-points, 7 steps) on 16 vCPUs (AMD EPYC).", "r²SCAN+rVV10 single point with band energies, 2 runs (11 atoms, 100 k-points, bands at 50 k-points): 9 to 10 s each on 16 vCPUs (AMD EPYC).", "r²SCAN+rVV10 single point with band energies, 2 runs (11 atoms, 100 k-points): 13 s (bands at 8 k-points) and 15 s (bands at 19 k-points) on 4 vCPUs (AMD EPYC).", "r²SCAN+rVV10+SOC single point with band energies (11 atoms, 49 k-points, bands at 10 k-points): 11 s on 16 vCPUs (AMD EPYC).", "r²SCAN+rVV10+SOC single point with density of states (11 atoms, 64 k-points, 512-point k-mesh for the density of states): 1.8 min on 16 vCPUs (AMD EPYC).", "Together these used 49 vCPU-minutes."]}}